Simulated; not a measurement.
{"formula": "ZrFe4B2", "space_group": "P4_2/mnm", "property": "optical response and colour of a metal", "method": {"name": "r²SCAN", "program": "dft", "known_error": "In our tests on 21 metals, its reflectance near 633 nm missed the measured one by 4 percentage points in the median, but by 19 to 28 in copper, TiN and AuAl₂, and in an earlier test by 38 in VN."}, "notes": ["The spectrum is that of independent particles, without local fields or spin–orbit coupling. The free electrons' damping isn't calculated, but taken as 0.1 eV. The transitions between bands are smeared by 0.1 eV, and their lifetimes, which would smooth peaks and dips, are left out.", "A reflectance is a flat surface's at normal incidence, and the colour is that of its mirror reflection in daylight. They and ε are means over polarisations. The film is free-standing and has that mean ε, and the sunlight is AM1.5G. The sphere is far smaller than the wavelength, and a value for a range is a mean over photon energy.", "These are the figures of the magnetic order that is given, and can change much with that order. The plasma energy and colour can be far off if the moments are false.", "The lowest plasmon is taken as the first energy at which ε₁ rises through zero with an ε₂ under 2, or under 5 if that zero is sharp. The strongest peak of energy loss can lie far higher. Over 8 eV ε₁ often grazes zero, so the plasmon can be many eV wide, and another zero could have counted. Its energy hasn't been tested against measurement.", "The remaining notes are on the crystal's structure and ground state.", "r²SCAN puts the magnetic metals Cr, Fe and Co too low in energy beside many of their compounds, so one that has been made can seem unstable, most of all where that element is among its competing phases.", "r²SCAN can give a metal moments that are too large, or that the real one lacks, and can choose the wrong order."], "values": {"unscreened_plasma_energy_of_free_electrons_eV": 3.78, "least_unscreened_plasma_energy_over_polarisations_eV": 3.64, "polarisation_of_plasmon_and_onset": "along c", "lowest_plasmon_eV": 20.33, "interband_onset_eV": null, "reflectance_percent": {"450 nm": 51, "550 nm": 55, "633 nm": 58, "650 nm": 58}, "permittivity_at_633_nm": {"ε1": -2.8, "ε2": 22}, "interband_ε2": {"0.5 eV": 80, "0.75 eV": 47, "1 eV": 39, "1.25 eV": 32, "1.5 eV": 30, "2 eV": 22, "3 eV": 14, "5 eV": 8.7}, "plasmonic_quality_−ε1/ε2_at_633_nm": 0.13, "colour_CIELAB": {"L*": 79, "a*": 0, "b*": 5, "C*": 5}, "sunlight_absorbed_by_an_opaque_piece_percent": 40, "daylight_through_a_10_nm_film_percent": 23, "width_of_hyperbolic_range_eV": 0.0, "absorption_of_a_small_sphere_in_water_um2_per_um3": {"400 to 700 nm": 15, "700 to 1350 nm": 4.6}, "mean_interband_ε2_from_800_to_2500_nm": 42}, "structure": {"cell": {"a": 7.037, "c": 3.114}, "sites": [["Zr", "2a", 0, 0, 0], ["Fe", "8i", 0.1707, 0.5833, 0], ["B", "4f", 0.2867, 0.2867, 0]], "relaxed_in": "r²SCAN", "starting_structure": "a calculated one, made by putting other elements into a structure from the Materials Project or the Crystallography Open Database and relaxing it with the learned potential PET-OMat"}, "ground_state": {"method": "r²SCAN", "program": "dft", "energy_above_hull_meV_per_atom": 152, "magnetic_order": "ferromagnetic"}, "notes_on_the_results": {"notes": ["The free electrons' plasma energy is 3.78 eV (3.6 across c and 4.0 along c). The plasmon is given for light polarised along c, where the crystal conducts best. That polarisation's ε₁ first rises through zero at 2.95 eV, but with an ε₂ of 14 that is too damped to count as a plasmon. The lowest zero that is sharp, or has little loss, is the plasmon at 20.33 eV.", "For light polarised along c, the ε₂ of the transitions between bands is already over 1 at 0.3 eV, the lowest energy that is looked at, so no onset is given. A clear window, in which it stays under 1 just above the plasmon, is looked for only where the plasmon lies under 5 eV.", "At 633 nm, depending on the polarisation, it reflects 57% across c and 60% along c, a contrast of 2 points by the unrounded values.", "The absorption of a small sphere of it in water has no strong, clear peak between 0.5 and 5 eV, but rises to 57 μm² per μm³ by 5 eV. The sphere's plasmon needs ε₁ near −3.5 and a small ε₂.", "From 3.25 eV to 3.77 eV, ε₁ is negative for one polarisation and positive for another, and that is the widest of several such stretches. But to count as hyperbolic it has to be larger in size than ε₂ in both, and no such range is 0.05 eV wide. Within that stretch it comes nearest at 3.36 eV, where ε is −1.5 + 13i across c and 1.8 + 13i along c."]}, "run_times": {"this_property": ["r²SCAN single point with independent-particle optics (14 atoms, 550 k-points, 275-point k-mesh for the optics, 194 bands, k·p interpolation between the k-points, spin-polarised): 73 s on 16 vCPUs (AMD EPYC)."]}}